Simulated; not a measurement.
{"formula": "SmB6O8[B(OH)3](OH)5", "space_group": "P-1", "property": "electric field gradients and quadrupole couplings", "method": {"name": "r²SCAN+rVV10", "program": "our DFT code", "known_error": "In our tests on 74 crystals, 83 quadrupole couplings of various elements lay typically 10% from the measured ones, and within 25% four times in five, though small ones can be far off."}, "notes": ["The gradients are for atoms at rest. Vzz is the tensor's principal value of largest size. A coupling is the size of eQVzz/h, for the isotope's tabulated quadrupole moment Q (Stone, IAEA, INDC(NDS)-0833, 2021). A site's number counts its element's sites in the structure's order.", "Our tests had no ²H. Where water or a CH₃, NH₃ or NH₄ group turns, a measured coupling is an average, and can be far smaller.", "Any hyperfine field from the 4f moments of Sm is left out.", "The remaining notes are on the crystal's structure and ground state.", "Sm is calculated as trivalent, with its 4f electrons held in the core, so their moment and levels are left out. Its PAW file is pslibrary's, regenerated with an added f projector that was set by agreement with VASP.", "Sm's empty 4f level may really lie below the conduction band, and narrow the gap.", "The gap in r²SCAN+rVV10 is usually too narrow, unless a real 4f level lies inside it."], "caution": "Some of these results are doubtful; see the notes after them.", "values": {"sites": {"Sm": {"Vzz_1e21_V_per_m2": null}, "H1": {"Vzz_1e21_V_per_m2": 3.53, "asymmetry": 0.08, "isotope": "2H", "quadrupole_coupling_size_MHz": 0.244, "highest_NQR_line_MHz": 0.187}, "H2": {"Vzz_1e21_V_per_m2": 2.66, "asymmetry": 0.17, "isotope": "2H", "quadrupole_coupling_size_MHz": 0.184, "highest_NQR_line_MHz": 0.146}, "H3": {"Vzz_1e21_V_per_m2": 3.71, "asymmetry": 0.1, "isotope": "2H", "quadrupole_coupling_size_MHz": 0.256, "highest_NQR_line_MHz": 0.199}, "H4": {"Vzz_1e21_V_per_m2": 2.34, "asymmetry": 0.2, "isotope": "2H", "quadrupole_coupling_size_MHz": 0.162, "highest_NQR_line_MHz": 0.129}, "H5": {"Vzz_1e21_V_per_m2": 2.99, "asymmetry": 0.14, "isotope": "2H", "quadrupole_coupling_size_MHz": 0.207, "highest_NQR_line_MHz": 0.162}, "H6": {"Vzz_1e21_V_per_m2": 3.09, "asymmetry": 0.09, "isotope": "2H", "quadrupole_coupling_size_MHz": 0.213, "highest_NQR_line_MHz": 0.165}, "H7": {"Vzz_1e21_V_per_m2": 3.3, "asymmetry": 0.1, "isotope": "2H", "quadrupole_coupling_size_MHz": 0.228, "highest_NQR_line_MHz": 0.177}, "H8": {"Vzz_1e21_V_per_m2": 4.09, "asymmetry": 0.1, "isotope": "2H", "quadrupole_coupling_size_MHz": 0.283, "highest_NQR_line_MHz": 0.219}, "B1": {"Vzz_1e21_V_per_m2": 0.52, "asymmetry": 0.56, "Vzz_axis": "at 84° to its shortest bond (to O)", "isotope": "11B", "quadrupole_coupling_size_MHz": 0.507, "highest_NQR_line_MHz": 0.266}, "B2": {"Vzz_1e21_V_per_m2": 2.52, "asymmetry": 0.45, "Vzz_axis": "at 90° to its shortest bond (to O)", "isotope": "11B", "quadrupole_coupling_size_MHz": 2.48, "highest_NQR_line_MHz": 1.28}, "B3": {"Vzz_1e21_V_per_m2": 0.41, "asymmetry": 0.8, "Vzz_axis": "at 52° to its shortest bond (to O)", "isotope": "11B", "quadrupole_coupling_size_MHz": 0.401, "highest_NQR_line_MHz": 0.221}, "B4": {"Vzz_1e21_V_per_m2": 2.49, "asymmetry": 0.11, "Vzz_axis": "at 90° to its shortest bond (to O)", "isotope": "11B", "quadrupole_coupling_size_MHz": 2.45, "highest_NQR_line_MHz": 1.23}, "B5": {"Vzz_1e21_V_per_m2": -0.28, "asymmetry": 0.28, "Vzz_axis": "at 42° to its shortest bond (to O)", "isotope": "11B", "quadrupole_coupling_size_MHz": 0.273, "highest_NQR_line_MHz": 0.138}, "B6": {"Vzz_1e21_V_per_m2": 0.57, "asymmetry": 0.92, "Vzz_axis": "towards a neighbouring O", "isotope": "11B", "quadrupole_coupling_size_MHz": 0.564, "highest_NQR_line_MHz": 0.319}, "B7": {"Vzz_1e21_V_per_m2": 2.51, "asymmetry": 0.29, "Vzz_axis": "at 90° to its shortest bond (to O)", "isotope": "11B", "quadrupole_coupling_size_MHz": 2.46, "highest_NQR_line_MHz": 1.25}, "O1": {"Vzz_1e21_V_per_m2": 8.22, "asymmetry": 0.9, "isotope": "17O", "quadrupole_coupling_size_MHz": 5.09, "highest_NQR_line_MHz": 1.37}, "O2": {"Vzz_1e21_V_per_m2": 10.7, "asymmetry": 0.26, "isotope": "17O", "quadrupole_coupling_size_MHz": 6.63, "highest_NQR_line_MHz": 1.96}, "O3": {"Vzz_1e21_V_per_m2": 11.2, "asymmetry": 0.89, "isotope": "17O", "quadrupole_coupling_size_MHz": 6.94, "highest_NQR_line_MHz": 1.87}, "O4": {"Vzz_1e21_V_per_m2": 8.2, "asymmetry": 0.59, "isotope": "17O", "quadrupole_coupling_size_MHz": 5.08, "highest_NQR_line_MHz": 1.44}, "O5": {"Vzz_1e21_V_per_m2": 8.01, "asymmetry": 0.95, "isotope": "17O", "quadrupole_coupling_size_MHz": 4.96, "highest_NQR_line_MHz": 1.32}, "O6": {"Vzz_1e21_V_per_m2": 9.89, "asymmetry": 0.71, "isotope": "17O", "quadrupole_coupling_size_MHz": 6.12, "highest_NQR_line_MHz": 1.7}, "O7": {"Vzz_1e21_V_per_m2": 9.02, "asymmetry": 0.78, "isotope": "17O", "quadrupole_coupling_size_MHz": 5.58, "highest_NQR_line_MHz": 1.53}, "O8": {"Vzz_1e21_V_per_m2": -14.2, "asymmetry": 0.31, "isotope": "17O", "quadrupole_coupling_size_MHz": 8.8, "highest_NQR_line_MHz": 2.59}, "O9": {"Vzz_1e21_V_per_m2": -8.46, "asymmetry": 0.96, "isotope": "17O", "quadrupole_coupling_size_MHz": 5.24, "highest_NQR_line_MHz": 1.4}, "O10": {"Vzz_1e21_V_per_m2": 8.45, "asymmetry": 0.33, "isotope": "17O", "quadrupole_coupling_size_MHz": 5.23, "highest_NQR_line_MHz": 1.54}, "O11": {"Vzz_1e21_V_per_m2": 7.77, "asymmetry": 0.81, "isotope": "17O", "quadrupole_coupling_size_MHz": 4.81, "highest_NQR_line_MHz": 1.31}, "O12": {"Vzz_1e21_V_per_m2": 9.7, "asymmetry": 0.36, "isotope": "17O", "quadrupole_coupling_size_MHz": 6.01, "highest_NQR_line_MHz": 1.76}, "O13": {"Vzz_1e21_V_per_m2": 8.53, "asymmetry": 0.31, "isotope": "17O", "quadrupole_coupling_size_MHz": 5.28, "highest_NQR_line_MHz": 1.56}, "O14": {"Vzz_1e21_V_per_m2": 8.19, "asymmetry": 0.85, "isotope": "17O", "quadrupole_coupling_size_MHz": 5.07, "highest_NQR_line_MHz": 1.37}, "O15": {"Vzz_1e21_V_per_m2": -12.3, "asymmetry": 0.98, "isotope": "17O", "quadrupole_coupling_size_MHz": 7.62, "highest_NQR_line_MHz": 2.02}, "O16": {"Vzz_1e21_V_per_m2": 10.5, "asymmetry": 0.65, "isotope": "17O", "quadrupole_coupling_size_MHz": 6.47, "highest_NQR_line_MHz": 1.82}}}, "structure": {"cell": {"a": 6.792, "b": 7.124, "c": 12.28, "alpha": 92.61, "beta": 99.62, "gamma": 102.22}, "sites": [["Sm", "2i", 0.2106, 0.2401, 0.4544], ["H", "2i", 0.0427, 0.1639, 0.1348], ["H", "2i", 0.0348, 0.6083, 0.0842], ["H", "2i", 0.1297, 0.5662, 0.6447], ["H", "2i", 0.2025, 0.7405, 0.2244], ["H", "2i", 0.2741, 0.5105, 0.8746], ["H", "2i", 0.3938, 0.2356, 0.0875], ["H", "2i", 0.45, 0.1728, 0.9099], ["H", "2i", 0.4845, 0.9735, 0.6366], ["B", "2i", 0.0661, 0.8295, 0.3625], ["B", "2i", 0.1212, 0.0071, 0.7801], ["B", "2i", 0.2655, 0.7561, 0.5447], ["B", "2i", 0.2808, 0.6666, 0.0144], ["B", "2i", 0.3231, 0.2941, 0.7073], ["B", "2i", 0.3432, 0.6241, 0.3681], ["B", "2i", 0.4091, 0.4014, 0.225], ["O", "2i", 0.0443, 1.0005, 0.3055], ["O", "2i", 0.1005, 0.8993, 0.8667], ["O", "2i", 0.1217, 0.6923, 0.6191], ["O", "2i", 0.1261, 0.3042, 0.6392], ["O", "2i", 0.1659, 0.8932, 0.4771], ["O", "2i", 0.1878, 0.5276, 0.9301], ["O", "2i", 0.1752, 0.6935, 0.098], ["O", "2i", 0.2059, 0.7388, 0.3068], ["O", "2i", 0.2859, 0.5915, 0.4743], ["O", "2i", 0.3018, 0.1338, 0.7782], ["O", "2i", 0.302, 0.4333, 0.308], ["O", "2i", 0.3209, 0.2498, 0.1495], ["O", "2i", 0.4107, 0.4735, 0.7796], ["O", "2i", 0.4494, 0.2703, 0.6243], ["O", "2i", 0.4751, 0.8479, 0.5999], ["O", "2i", 0.4765, 0.7653, 0.0172]], "relaxed_in": "r²SCAN+rVV10", "starting_structure": "a calculated one from the Materials Project"}, "ground_state": {"method": "r²SCAN+rVV10", "program": "our DFT code", "energy_above_hull_meV_per_atom": 0, "magnetic_order_without_4f_moments": "none"}, "notes_on_the_results": {"notes": ["In 10²¹ V/m², Vzz comes out as +12.2 (asymmetry 0.51) at Sm. That isn't given as a value, since the 4f electrons are frozen as a round shell, which leaves out their own gradient.", "By Löwdin's projections, B2's p orbital along the axis of Vzz holds 0.52 electrons, and the two across it 0.61 each on average; B4's p orbital along the axis of Vzz holds 0.52 electrons, and the two across it 0.59 each on average; B7's p orbital along the axis of Vzz holds 0.52 electrons, and the two across it 0.61 each on average. These counts move charge from anions to cations, so they compare only between sites with like neighbours, and to about 0.03 electron. In our tests an imbalance of under 0.2 electron followed the gradient poorly.", "Where the asymmetry is near 1, Vzz's sign and axis say little."]}, "run_times": {"this_property": ["Our DFT code, r²SCAN+rVV10 single point with electric field gradients (64 atoms, 80 k-points): 40 s on 16 vCPUs (AMD EPYC).", "Our DFT code, r²SCAN+rVV10 single point (64 atoms, 80 k-points): 56 s on 16 vCPUs (AMD EPYC).", "Together these used 26 vCPU-minutes."]}}